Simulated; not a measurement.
{"material": "TiSi₂ on ZnSe(001)", "family": "semiconductors under one contact", "design": {"semiconductor": "ZnSe", "face": "(001)", "contact": "TiSi2"}, "name": "TiSi₂ on ZnSe(001)", "semiconductor": "ZnSe", "semiconductor_face": "(001)", "contact": "TiSi2", "contact_structure": "C54", "contact_space_group": "Fddd", "spin": "none, so any magnetic order is left out", "terminating_element": null, "segregated_element": null, "method": "Periodic cells of alternating semiconductor and contact, each with two interfaces and its own orientation of the contact, which takes the strain. The learned potential PET-MAD chose each cell's endings and arrangement. Our DFT code then relaxed all but the semiconductor's middle in r²SCAN (PAW, 480 eV). A barrier joins r²SCAN's Fermi level to the bulk's HSE06 band edges through the electrostatic potential in that middle, with spin–orbit coupling in the valence edge. It and the interface energy are means of the cell's two interfaces. The interface energy is against the bulk semiconductor and the strained contact, whose strain energy is the learned potential's, at the chemical potentials given, which are in the middle of any range that is left free, and against the pure element for any added atoms. That with no reservoir has each cell at the potentials that favour it least, of those that the two crystals allow. A relaxation has settled once its forces are under 0.12 eV/Å and the next step promises under 0.03 eV, or once they are under 0.35 eV/Å and two steps have gained under 0.03 eV.", "check_against_measurements": {"summary": "The calculated electron barriers were compared with 84 published values, for cleanly laid metals and a few silicides on 16 semiconductors, and their difference between two semiconductors under one contact was 0.42 eV off (root mean square), or 0.38 eV without two partly finished cases. Diamond, SiC, GaN and ZnO were then set aside, as their barriers had been 0.6 to 1.2 eV off in separate checks of changing the contact, and on the other eleven it was 0.30 eV off, against 0.58 eV for predicting none, with barriers that were 0.16 eV too low on average, and nearly 0.4 eV on ZnS, ZnTe and CdTe. The difference between two contacts on one III–V crystal was worse than predicting none, and so was that between two nitrides or other such compounds on Si or Ge. On Ge, counting a later comparison, six of the seven contacts that were calculated under 0.35 eV measure 0.49 to 0.60. The ordered alloys, InAs, GaSb, AlSb, AlP, BP, BAs, BeTe, CdSe, the polar faces of CdS, compound contacts on any of these but Si and Ge, hole barriers, interface energies and the effect of changing the face are unchecked.", "properties": {"electron barrier": {"bar": "missed, with an error in a change of 0.42 eV, against a bar of 0.40 and 1.50 for predicting no change, once two partly finished cases are counted", "least_change_taken_as_resolved": "0.45 eV"}}, "failed": {"a barrier's change between two contacts on one III–V crystal": "an error in a change of 0.22 eV, against a bar of 0.40 and 0.17 for predicting no change", "a barrier's change between two nitrides or other such compounds on Si or Ge": "an error in a change of 0.36 eV, against a bar of 0.40 and 0.26 for predicting no change"}}, "notes": ["every interface is clean and at 0 K; the search lets the outer 3 to 4 Å of each crystal mix, which for a reactive metal can take up most or all of the contact, as that may be only 11 Å thick", "the search is short and can miss the lowest arrangement, and the barriers have no image lowering or band bending", "the k-mesh is shifted to leave out the zone's centre, so states at a band's very edge aren't sampled; a negative barrier means that the Fermi level lies in the band, and its size is rough", "VASP supplied the band edges' small steps from the k-mesh to the true extrema, and the spin–orbit shift"], "caution": "Some of these results are doubtful; see the notes after them.", "electron_barrier_eV": 0.8, "hole_barrier_eV": 1.49, "hse06_band_gap_eV": 2.29, "interface_energy_J_per_m2": 1.14, "interface_energy_with_no_reservoir_J_per_m2": 1.87, "values_are": "means over the cells", "cells_without_a_result": 0, "barrier_standard_error_eV": 0.07, "barrier_standard_error_is": "from the 0.14 eV by which such a contact's cells usually scatter", "chemical_potentials_against_the_elements_eV": {"Zn": -0.85, "Se": -0.85, "Ti": -0.79, "Si": -0.4}, "cells": [{"contact_face": "(111)", "contact_strains_percent": [5.8, 1.1], "area_angstrom2": 96.3, "formula": "Se54Si53Ti32Zn48", "electron_barrier_eV": 0.94, "hole_barrier_eV": 1.35, "interface_energy_J_per_m2": 0.87, "k_mesh": [4, 2, 1], "largest_force_eV_per_angstrom": 0.098, "relaxation_settled": true, "thickest_mixed_layer_angstrom": 0.0, "contact_atoms": 85, "contact_atoms_over_3.6_angstrom_from_the_semiconductors": 57, "structure_from_the_learned_potential": {"lattice_angstrom": [[8.015, 0.0, 0.0], [0.0, 12.022, 0.0], [3.875, -1.853, 37.946]], "species": ["Si", "Si", "Si", "Si", "Si", "Si", "Si", "Si", "Si", "Si", "Si", "Si", "Ti", "Ti", "Ti", "Ti", "Si", "Si", "Si", "Ti", "Ti", "Ti", "Ti", "Se", "Se", "Se", "Se", "Se", "Se", "Zn", "Zn", "Zn", "Zn", "Zn", "Zn", "Se", "Se", "Se", "Se", "Se", "Se", "Zn", "Zn", "Zn", "Zn", "Zn", "Zn", "Se", "Se", "Se", "Se", "Se", "Se", "Zn", "Zn", "Zn", "Zn", "Zn", "Zn", "Se", "Se", "Se", "Se", "Se", "Se", "Zn", "Zn", "Zn", "Zn", "Zn", "Zn", "Se", "Se", "Se", "Se", "Se", "Se", "Zn", "Zn", "Zn", "Zn", "Zn", "Zn", "Se", "Se", "Se", "Se", "Se", "Se", "Zn", "Zn", "Zn", "Zn", "Zn", "Zn", "Se", "Se", "Se", "Se", "Se", "Se", "Zn", "Zn", "Zn", "Zn", "Zn", "Zn", "Se", "Se", "Se", "Se", "Se", "Se", "Zn", "Zn", "Zn", "Zn", "Zn", "Se", "Se", "Zn", "Se", "Se", "Se", "Se", "Ti", "Si", "Si", "Ti", "Ti", "Ti", "Ti", "Ti", "Ti", "Ti", "Si", "Si", "Si", "Si", "Si", "Si", "Si", "Si", "Si", "Si", "Si", "Si", "Si", "Si", "Si", "Si", "Ti", "Ti", "Ti", "Ti", "Ti", "Ti", "Ti", "Ti", "Si", "Si", "Si", "Si", "Si", "Si", "Si", "Si", "Si", "Si", "Si", "Si", "Si", "Si", "Si", "Si", "Ti", "Ti", "Ti", "Ti", "Ti", "Ti", "Ti", "Ti", "Si", "Si", "Si", "Si"], "cartesian_positions_angstrom": [[4.186, 7.455, -15.614], [0.12, 10.498, -15.588], [0.047, 4.431, -15.558], [4.243, 1.377, -15.475], [2.434, 5.733, -15.496], [6.484, 8.612, -15.41], [2.527, 11.601, -15.389], [6.485, 2.491, -15.128], [1.818, 2.267, -14.365], [5.654, 11.516, -14.343], [5.656, 5.423, -14.284], [1.67, 8.401, -14.276], [4.03, 9.523, -14.038], [0.039, 0.54, -14.005], [0.026, 6.494, -14.021], [4.111, 3.438, -13.972], [1.56, 10.59, -13.361], [1.772, 4.494, -13.591], [5.66, 7.62, -13.298], [3.329, 6.532, -13.223], [7.242, 9.592, -13.187], [3.386, 0.376, -13.113], [7.448, 3.652, -13.066], [4.111, 2.276, -11.571], [-0.007, 1.711, -11.522], [4.02, 10.373, -11.478], [7.909, 5.706, -11.442], [0.08, 9.63, -10.952], [3.968, 6.156, -10.967], [2.041, 2.037, -10.105], [6.047, 1.989, -10.017], [5.941, 10.09, -9.906], [1.816, 5.975, -9.863], [2.201, 10.014, -9.823], [6.1, 6.041, -9.812], [2.051, 0.071, -8.559], [1.974, 3.934, -8.537], [6.034, 3.964, -8.523], [6.004, 0.058, -8.512], [5.991, 8.068, -8.466], [2.007, 7.988, -8.449], [0.033, 0.028, -7.128], [4.008, 3.977, -7.125], [4.01, 0.022, -7.076], [8.01, 3.98, -7.071], [8.007, 8.063, -7.06], [4.005, 7.969, -7.041], [4.006, 2.008, -5.664], [4.008, 5.96, -5.669], [4.004, 10.019, -5.68], [0.002, 1.992, -5.662], [-0.001, 6.015, -5.687], [0.003, 10.067, -5.673], [6.011, 10.018, -4.25], [6.011, 2.004, -4.25], [6.011, 6.011, -4.25], [2.004, 10.018, -4.25], [2.004, 2.004, -4.25], [2.004, 6.011, -4.25], [6.011, 12.022, -2.834], [6.011, 4.007, -2.834], [6.011, 8.014, -2.834], [2.004, 12.022, -2.834], [2.004, 4.007, -2.834], [2.004, 8.014, -2.834], [0.0, 8.014, -1.417], [0.0, 0.0, -1.417], [0.0, 4.007, -1.417], [4.007, 8.014, -1.417], [4.007, 0.0, -1.417], [4.007, 4.007, -1.417], [0.0, 10.018, 0.0], [0.0, 2.004, 0.0], [0.0, 6.011, 0.0], [4.007, 10.018, 0.0], [4.007, 2.004, 0.0], [4.007, 6.011, 0.0], [2.004, 6.011, 1.417], [2.004, 10.018, 1.417], [2.004, 2.004, 1.417], [6.011, 6.011, 1.417], [6.011, 10.018, 1.417], [6.011, 2.004, 1.417], [2.004, 8.014, 2.834], [2.004, 12.022, 2.834], [2.004, 4.007, 2.834], [6.011, 8.014, 2.834], [6.011, 12.022, 2.834], [6.011, 4.007, 2.834], [4.007, 4.007, 4.25], [4.007, 8.014, 4.25], [4.007, 0.0, 4.25], [0.0, 4.007, 4.25], [0.0, 8.014, 4.25], [0.0, 0.0, 4.25], [3.995, 6.007, 5.67], [4.019, 9.997, 5.664], [4.002, 2.017, 5.681], [0.004, 5.998, 5.661], [-0.026, 10.025, 5.675], [-0.028, 2.02, 5.694], [6.011, 5.969, 7.037], [1.994, 6.004, 7.074], [1.994, 10.067, 7.056], [1.982, 1.907, 7.095], [5.991, 10.058, 7.11], [5.985, 2.01, 7.125], [2.249, 11.983, 8.466], [6.118, 7.965, 8.446], [1.985, 7.991, 8.492], [1.984, 4.026, 8.536], [5.948, 4.049, 8.581], [5.989, 0.043, 8.589], [0.182, 11.767, 9.551], [4.098, 8.078, 9.718], [8.002, 4.084, 9.921], [3.927, 4.291, 9.962], [0.015, 7.927, 9.959], [3.98, 10.239, 10.862], [0.1, 1.807, 10.936], [5.216, 0.444, 10.983], [7.84, 9.929, 11.325], [3.84, 6.374, 11.462], [7.73, 5.731, 11.73], [3.784, 2.459, 11.719], [5.638, 10.337, 12.871], [3.118, 9.449, 12.914], [7.082, 0.493, 12.876], [5.359, 4.508, 12.903], [1.594, 7.311, 12.933], [1.53, 1.445, 12.95], [0.691, 10.476, 13.762], [4.658, 7.443, 13.859], [4.762, 1.426, 13.858], [0.708, 4.468, 13.868], [7.054, 2.561, 14.086], [3.054, 11.542, 14.088], [7.135, 8.421, 14.151], [3.096, 5.414, 14.222], [6.309, 5.47, 14.997], [2.356, 2.475, 15.044], [6.357, 11.376, 15.107], [2.334, 8.337, 15.155], [4.638, 3.558, 15.282], [0.599, 6.557, 15.296], [4.658, 9.525, 15.348], [0.668, 0.527, 15.347], [3.887, 0.503, 16.256], [7.888, 9.517, 16.22], [3.846, 6.512, 16.272], [7.859, 3.538, 16.257], [2.277, 10.518, 16.547], [6.26, 7.51, 16.548], [2.239, 4.498, 16.568], [6.271, 1.512, 16.535], [5.545, 4.541, 17.49], [1.55, 1.538, 17.505], [5.561, 10.556, 17.519], [1.533, 7.545, 17.519], [3.952, 2.502, 17.792], [7.981, 11.514, 17.805], [3.952, 8.52, 17.802], [7.952, 5.51, 17.784], [3.173, 11.508, 18.741], [7.18, 8.511, 18.724], [3.165, 5.491, 18.735], [7.182, 2.472, 18.74], [5.477, 0.631, 19.001], [1.473, 9.641, 19.003], [5.47, 6.632, 18.98], [1.459, 3.612, 19.0], [4.706, 9.621, 19.894], [0.671, 6.636, 19.88], [4.678, 3.598, 19.888], [0.7, 0.602, 19.929], [3.102, 7.598, 20.196], [7.097, 4.596, 20.166], [3.102, 1.557, 20.241], [7.117, 10.605, 20.215], [6.4, 1.593, 21.228], [2.399, 10.623, 21.204], [6.387, 7.593, 21.182], [2.372, 4.57, 21.192], [4.782, 11.606, 21.459], [0.79, 8.6, 21.484], [4.737, 5.616, 21.446], [0.787, 2.541, 21.508]]}, "structure_relaxed_in_r2scan": {"lattice_angstrom": [[8.015, 0.0, 0.0], [0.0, 12.022, 0.0], [3.801, -1.878, 37.989]], "species": ["Si", "Si", "Si", "Si", "Si", "Si", "Si", "Si", "Si", "Si", "Si", "Si", "Ti", "Ti", "Ti", "Ti", "Si", "Si", "Si", "Ti", "Ti", "Ti", "Ti", "Se", "Se", "Se", "Se", "Se", "Se", "Zn", "Zn", "Zn", "Zn", "Zn", "Zn", "Se", "Se", "Se", "Se", "Se", "Se", "Zn", "Zn", "Zn", "Zn", "Zn", "Zn", "Se", "Se", "Se", "Se", "Se", "Se", "Zn", "Zn", "Zn", "Zn", "Zn", "Zn", "Se", "Se", "Se", "Se", "Se", "Se", "Zn", "Zn", "Zn", "Zn", "Zn", "Zn", "Se", "Se", "Se", "Se", "Se", "Se", "Zn", "Zn", "Zn", "Zn", "Zn", "Zn", "Se", "Se", "Se", "Se", "Se", "Se", "Zn", "Zn", "Zn", "Zn", "Zn", "Zn", "Se", "Se", "Se", "Se", "Se", "Se", "Zn", "Zn", "Zn", "Zn", "Zn", "Zn", "Se", "Se", "Se", "Se", "Se", "Se", "Zn", "Zn", "Zn", "Zn", "Zn", "Se", "Se", "Zn", "Se", "Se", "Se", "Se", "Ti", "Si", "Si", "Ti", "Ti", "Ti", "Ti", "Ti", "Ti", "Ti", "Si", "Si", "Si", "Si", "Si", "Si", "Si", "Si", "Si", "Si", "Si", "Si", "Si", "Si", "Si", "Si", "Ti", "Ti", "Ti", "Ti", "Ti", "Ti", "Ti", "Ti", "Si", "Si", "Si", "Si", "Si", "Si", "Si", "Si", "Si", "Si", "Si", "Si", "Si", "Si", "Si", "Si", "Ti", "Ti", "Ti", "Ti", "Ti", "Ti", "Ti", "Ti", "Si", "Si", "Si", "Si"], "cartesian_positions_angstrom": [[4.196, 7.534, -15.636], [0.166, 10.576, -15.632], [0.045, 4.464, -15.556], [4.282, 1.408, -15.496], [2.525, 5.745, -15.532], [6.612, 8.644, -15.464], [2.618, 11.586, -15.404], [6.535, 2.484, -15.133], [1.869, 2.245, -14.356], [5.673, 11.555, -14.382], [5.716, 5.349, -14.234], [1.708, 8.391, -14.227], [4.028, 9.571, -14.064], [0.072, 0.545, -13.99], [0.057, 6.508, -14.055], [4.148, 3.411, -13.975], [1.588, 10.596, -13.391], [1.814, 4.501, -13.639], [5.671, 7.6, -13.451], [3.343, 6.528, -13.214], [7.253, 9.599, -13.205], [3.426, 0.316, -13.123], [7.506, 3.653, -13.047], [4.074, 2.254, -11.549], [-0.048, 1.69, -11.502], [3.999, 10.338, -11.437], [7.88, 5.703, -11.423], [0.047, 9.67, -10.965], [3.965, 6.182, -10.963], [2.013, 2.02, -10.124], [6.002, 1.976, -10.025], [5.916, 10.082, -9.89], [1.8, 5.972, -9.892], [2.174, 9.996, -9.82], [6.077, 6.0, -9.801], [2.034, 0.063, -8.552], [1.958, 3.93, -8.544], [6.017, 3.935, -8.5], [5.99, 0.052, -8.494], [5.99, 8.045, -8.455], [1.988, 7.978, -8.439], [0.024, 0.025, -7.128], [3.982, 3.973, -7.13], [3.992, 0.017, -7.071], [8.006, 3.975, -7.071], [7.996, 8.057, -7.05], [3.996, 7.962, -7.044], [4.002, 2.007, -5.656], [4.004, 5.956, -5.664], [4.002, 10.012, -5.674], [0.002, 1.99, -5.654], [-0.003, 6.007, -5.677], [0.001, 10.063, -5.665], [6.011, 10.018, -4.25], [6.011, 2.004, -4.25], [6.011, 6.011, -4.25], [2.004, 10.018, -4.25], [2.004, 2.004, -4.25], [2.004, 6.011, -4.25], [6.011, 12.022, -2.834], [6.011, 4.007, -2.834], [6.011, 8.014, -2.834], [2.004, 12.022, -2.834], [2.004, 4.007, -2.834], [2.004, 8.014, -2.834], [0.0, 8.014, -1.417], [0.0, 0.0, -1.417], [0.0, 4.007, -1.417], [4.007, 8.014, -1.417], [4.007, 0.0, -1.417], [4.007, 4.007, -1.417], [0.0, 10.018, 0.0], [0.0, 2.004, 0.0], [0.0, 6.011, 0.0], [4.007, 10.018, 0.0], [4.007, 2.004, 0.0], [4.007, 6.011, 0.0], [2.004, 6.011, 1.417], [2.004, 10.018, 1.417], [2.004, 2.004, 1.417], [6.011, 6.011, 1.417], [6.011, 10.018, 1.417], [6.011, 2.004, 1.417], [2.004, 8.014, 2.834], [2.004, 12.022, 2.834], [2.004, 4.007, 2.834], [6.011, 8.014, 2.834], [6.011, 12.022, 2.834], [6.011, 4.007, 2.834], [4.007, 4.007, 4.25], [4.007, 8.014, 4.25], [4.007, 0.0, 4.25], [0.0, 4.007, 4.25], [0.0, 8.014, 4.25], [0.0, 0.0, 4.25], [3.995, 6.01, 5.661], [4.017, 9.996, 5.664], [4.012, 2.015, 5.672], [0.007, 5.999, 5.653], [-0.024, 10.024, 5.668], [-0.023, 2.02, 5.688], [6.01, 5.961, 7.03], [1.996, 6.014, 7.077], [1.99, 10.059, 7.062], [1.989, 1.909, 7.084], [5.993, 10.05, 7.111], [5.993, 2.0, 7.129], [2.266, 11.986, 8.445], [6.122, 7.957, 8.436], [1.952, 7.99, 8.509], [2.019, 4.024, 8.515], [5.953, 4.046, 8.568], [6.0, 0.028, 8.578], [0.207, 11.756, 9.551], [4.097, 8.075, 9.698], [8.031, 4.07, 9.883], [3.938, 4.288, 9.987], [-0.021, 7.863, 10.023], [3.976, 10.246, 10.833], [0.083, 1.81, 10.917], [5.282, 0.453, 11.004], [7.85, 9.925, 11.313], [3.851, 6.395, 11.455], [7.752, 5.722, 11.681], [3.822, 2.432, 11.687], [5.64, 10.34, 12.883], [3.139, 9.451, 12.862], [7.099, 0.505, 12.9], [5.332, 4.5, 12.882], [1.623, 7.353, 12.919], [1.512, 1.451, 12.945], [0.701, 10.483, 13.758], [4.662, 7.449, 13.846], [4.78, 1.422, 13.867], [0.71, 4.496, 13.862], [7.054, 2.598, 14.076], [3.077, 11.536, 14.051], [7.124, 8.42, 14.184], [3.106, 5.37, 14.235], [6.306, 5.493, 14.976], [2.339, 2.509, 15.032], [6.336, 11.395, 15.105], [2.308, 8.397, 15.118], [4.66, 3.546, 15.268], [0.623, 6.544, 15.295], [4.671, 9.522, 15.346], [0.677, 0.524, 15.34], [3.89, 0.496, 16.255], [7.881, 9.545, 16.241], [3.872, 6.516, 16.268], [7.896, 3.51, 16.25], [2.28, 10.539, 16.537], [6.273, 7.536, 16.556], [2.242, 4.532, 16.586], [6.258, 1.535, 16.537], [5.544, 4.531, 17.494], [1.538, 1.531, 17.512], [5.555, 10.549, 17.519], [1.539, 7.542, 17.513], [3.926, 2.525, 17.795], [7.941, 11.552, 17.826], [3.914, 8.563, 17.807], [7.927, 5.529, 17.783], [3.154, 11.534, 18.734], [7.166, 8.539, 18.732], [3.169, 5.517, 18.747], [7.164, 2.49, 18.745], [5.471, 0.617, 19.025], [1.469, 9.637, 19.012], [5.483, 6.616, 19.0], [1.472, 3.61, 19.027], [4.728, 9.61, 19.91], [0.693, 6.618, 19.875], [4.691, 3.591, 19.91], [0.702, 0.594, 19.96], [3.091, 7.624, 20.207], [7.112, 4.6, 20.194], [3.089, 1.568, 20.264], [7.097, 10.628, 20.24], [6.365, 1.565, 21.259], [2.367, 10.612, 21.217], [6.375, 7.578, 21.208], [2.363, 4.558, 21.237], [4.73, 11.614, 21.49], [0.767, 8.59, 21.493], [4.716, 5.622, 21.496], [0.737, 2.571, 21.54]]}}, {"contact_face": "(001)", "contact_strains_percent": [1.1, -3.1], "area_angstrom2": 96.3, "formula": "Se54Si79Ti43Zn48", "electron_barrier_eV": 0.86, "hole_barrier_eV": 1.43, "interface_energy_J_per_m2": 1.17, "rough_electron_barriers_at_the_semiconductors_upper_and_lower_faces_from_the_field_in_its_middle_eV": [0.64, 1.08], "k_mesh": [4, 2, 1], "largest_force_eV_per_angstrom": 0.103, "relaxation_settled": true, "thickest_mixed_layer_angstrom": 0.5, "contact_atoms": 122, "contact_atoms_over_3.6_angstrom_from_the_semiconductors": 92, "structure_from_the_learned_potential": {"lattice_angstrom": [[-8.015, 0.0, 0.0], [-4.007, -12.022, 0.0], [1.931, -0.454, 42.463]], "species": ["Si", "Si", "Ti", "Ti", "Si", "Ti", "Si", "Si", "Si", "Si", "Ti", "Si", "Si", "Si", "Ti", "Si", "Si", "Si", "Si", "Si", "Si", "Si", "Si", "Si", "Si", "Ti", "Ti", "Ti", "Ti", "Ti", "Zn", "Ti", "Se", "Se", "Se", "Se", "Se", "Se", "Zn", "Zn", "Zn", "Zn", "Zn", "Se", "Se", "Se", "Se", "Se", "Se", "Zn", "Zn", "Zn", "Zn", "Zn", "Zn", "Se", "Se", "Se", "Se", "Se", "Se", "Zn", "Zn", "Zn", "Zn", "Zn", "Zn", "Se", "Se", "Se", "Se", "Se", "Se", "Zn", "Zn", "Zn", "Zn", "Zn", "Zn", "Se", "Se", "Se", "Se", "Se", "Se", "Zn", "Zn", "Zn", "Zn", "Zn", "Zn", "Se", "Se", "Se", "Se", "Se", "Se", "Zn", "Zn", "Zn", "Zn", "Zn", "Zn", "Se", "Se", "Se", "Se", "Se", "Se", "Zn", "Zn", "Zn", "Zn", "Zn", "Zn", "Se", "Se", "Se", "Se", "Se", "Se", "Zn", "Zn", "Zn", "Zn", "Zn", "Se", "Se", "Se", "Se", "Se", "Se", "Ti", "Ti", "Zn", "Ti", "Ti", "Ti", "Ti", "Ti", "Si", "Si", "Si", "Si", "Si", "Si", "Si", "Si", "Si", "Si", "Si", "Ti", "Si", "Ti", "Si", "Ti", "Si", "Si", "Si", "Si", "Si", "Si", "Ti", "Ti", "Ti", "Ti", "Ti", "Ti", "Ti", "Si", "Si", "Si", "Si", "Si", "Si", "Si", "Si", "Si", "Si", "Si", "Si", "Si", "Si", "Si", "Si", "Si", "Si", "Si", "Si", "Ti", "Ti", "Ti", "Ti", "Ti", "Ti", "Ti", "Ti", "Ti", "Ti", "Si", "Si", "Si", "Si", "Si", "Si", "Si", "Si", "Si", "Si", "Si", "Si", "Si", "Si", "Si", "Si", "Si", "Si", "Si", "Si", "Ti", "Ti", "Ti", "Ti", "Ti"], "cartesian_positions_angstrom": [[-9.299, -10.253, -15.904], [-6.658, -10.189, -15.9], [-7.978, -7.818, -15.904], [-3.969, -0.609, -15.879], [-2.672, -7.774, -15.867], [-3.979, -10.228, -15.872], [-6.644, -5.388, -15.833], [-5.291, -3.04, -15.836], [-9.325, -5.456, -15.832], [-5.297, -7.882, -15.84], [-7.97, -3.011, -15.834], [-1.287, -0.638, -15.832], [-2.608, -2.976, -15.811], [-6.656, -0.569, -15.825], [-3.982, -5.419, -15.829], [-9.433, -7.856, -13.834], [-10.533, -10.26, -13.82], [-5.434, -10.218, -13.795], [-2.555, -0.553, -13.777], [-6.553, -7.812, -13.774], [-5.386, -0.609, -13.764], [-6.525, -3.05, -13.75], [-2.589, -5.384, -13.739], [-1.31, -2.988, -13.686], [-5.366, -5.475, -13.627], [-7.988, -10.178, -13.653], [-3.935, -2.949, -13.621], [-7.99, -5.484, -13.616], [-3.971, -7.904, -13.536], [-7.979, -0.565, -13.528], [-8.142, -7.94, -11.781], [-2.066, -4.186, -11.477], [-3.985, -10.002, -11.539], [-4.092, -6.083, -11.507], [-8.119, -2.008, -11.287], [-3.911, -2.301, -11.164], [-8.011, -10.215, -11.077], [-8.042, -5.689, -11.034], [-5.866, -9.958, -9.899], [-6.058, -2.113, -9.886], [-5.884, -5.97, -9.79], [-10.134, -9.995, -9.761], [-1.968, -1.829, -9.668], [-2.015, -4.031, -8.637], [-10.065, -7.9, -8.626], [-6.047, -0.068, -8.51], [-5.989, -7.996, -8.471], [-5.984, -11.881, -8.383], [-5.982, -4.011, -8.401], [-8.134, -8.027, -7.167], [-8.082, -4.06, -7.121], [-3.911, -8.009, -7.103], [-3.919, -3.992, -7.085], [-8.063, -11.99, -7.05], [-7.978, -0.018, -6.996], [-8.025, -6.04, -5.685], [-8.023, -2.055, -5.667], [-3.997, -6.001, -5.671], [-3.998, -1.989, -5.668], [-8.026, -9.989, -5.668], [-4.0, -10.004, -5.653], [-6.011, -10.018, -4.25], [-6.011, -6.011, -4.25], [-10.018, -10.018, -4.25], [-2.004, -6.011, -4.25], [-2.004, -2.004, -4.25], [-6.011, -2.004, -4.25], [-6.011, -8.014, -2.834], [-6.011, -4.007, -2.834], [-10.018, -8.014, -2.834], [-2.004, -4.007, -2.834], [-2.004, 0.0, -2.834], [-6.011, 0.0, -2.834], [0.0, 0.0, -1.417], [-4.007, -8.014, -1.417], [-4.007, 0.0, -1.417], [-8.014, -8.014, -1.417], [-8.014, -4.007, -1.417], [-4.007, -4.007, -1.417], [-4.007, -10.018, 0.0], [-4.007, -6.011, 0.0], [-8.014, -10.018, 0.0], [-8.014, -6.011, 0.0], [-8.014, -2.004, 0.0], [-4.007, -2.004, 0.0], [-6.011, -2.004, 1.417], [-10.018, -10.018, 1.417], [-2.004, -2.004, 1.417], [-6.011, -10.018, 1.417], [-6.011, -6.011, 1.417], [-2.004, -6.011, 1.417], [-6.011, 0.0, 2.834], [-10.018, -8.014, 2.834], [-2.004, 0.0, 2.834], [-6.011, -8.014, 2.834], [-6.011, -4.007, 2.834], [-2.004, -4.007, 2.834], [-4.007, -4.007, 4.25], [-4.007, 0.0, 4.25], [-8.014, -4.007, 4.25], [0.0, 0.0, 4.25], [-4.007, -8.014, 4.25], [-8.014, -8.014, 4.25], [-4.014, -2.009, 5.686], [-8.023, -9.999, 5.686], [-8.013, -2.013, 5.678], [-4.001, -10.008, 5.636], [-4.012, -6.016, 5.678], [-8.018, -6.022, 5.709], [-5.981, -9.949, 7.042], [-10.048, -9.968, 7.075], [-2.003, -2.037, 7.075], [-6.017, -2.013, 7.092], [-10.04, -6.069, 7.112], [-5.997, -6.042, 7.113], [-5.98, -11.977, 8.39], [-10.044, -11.988, 8.466], [-2.019, -4.045, 8.524], [-5.998, -4.024, 8.537], [-10.246, -8.041, 8.594], [-5.831, -8.026, 8.596], [-8.044, -8.129, 9.354], [-7.975, -11.837, 9.729], [-4.05, -11.927, 9.853], [-8.013, -4.142, 9.896], [-4.003, -4.031, 9.948], [-8.168, -2.035, 11.16], [-8.035, -6.369, 11.174], [-3.846, -1.776, 11.198], [-4.036, -9.802, 11.173], [-7.963, -9.918, 11.331], [-4.062, -6.063, 11.403], [-5.864, -8.018, 11.471], [-10.147, -8.085, 11.608], [-6.058, -1.308, 11.986], [-8.027, -12.027, 13.545], [-8.132, -6.891, 13.682], [-3.955, -9.501, 13.679], [-4.079, -4.78, 13.732], [-8.044, -2.267, 13.758], [-9.329, -9.491, 13.711], [-10.641, -11.738, 13.771], [-5.439, -11.939, 13.813], [-2.711, -7.065, 13.841], [-6.731, -4.637, 13.889], [-9.488, -4.576, 13.881], [-2.619, -2.314, 13.886], [-5.422, -2.536, 13.985], [-6.064, -8.239, 14.022], [-9.353, -11.955, 15.839], [-6.715, -11.814, 15.847], [-7.99, -9.435, 15.866], [-10.658, -9.423, 15.866], [-4.094, -7.086, 15.909], [-9.404, -7.097, 15.902], [-4.018, -11.885, 15.919], [-5.41, -4.727, 15.944], [-2.742, -4.632, 15.951], [-5.347, -9.576, 15.912], [-6.75, -6.949, 15.944], [-1.369, -2.298, 15.967], [-6.715, -2.218, 15.976], [-4.035, -2.267, 15.998], [-8.083, -4.665, 16.016], [-6.051, -3.473, 18.075], [-2.052, -1.038, 18.045], [-10.043, -10.679, 18.009], [-6.047, -8.282, 18.036], [-2.044, -5.882, 18.056], [-7.405, -10.709, 18.032], [-3.393, -8.337, 18.024], [-7.412, -5.916, 18.112], [-3.4, -3.523, 18.1], [-7.407, -1.093, 18.083], [-4.696, -0.994, 18.084], [-4.678, -10.638, 18.064], [-8.693, -8.229, 18.03], [-4.693, -5.844, 18.076], [-8.713, -3.404, 18.106], [-4.696, -3.415, 20.216], [-0.691, -1.008, 20.202], [-8.7, -10.622, 20.177], [-4.691, -8.224, 20.184], [-8.711, -5.82, 20.213], [-3.393, -1.112, 20.204], [-11.397, -10.73, 20.185], [-7.404, -8.325, 20.187], [-3.396, -5.924, 20.205], [-7.401, -3.516, 20.222], [-6.047, -10.677, 20.205], [-10.056, -8.273, 20.198], [-6.048, -5.869, 20.232], [-2.044, -3.466, 20.239], [-6.048, -1.062, 20.224], [-4.045, -4.672, 22.33], [-8.051, -2.26, 22.327], [-8.054, -11.876, 22.312], [-4.043, -9.477, 22.306], [-8.054, -7.075, 22.317], [-5.397, -11.924, 22.329], [-9.406, -9.524, 22.322], [-5.397, -7.128, 22.338], [-9.407, -4.721, 22.353], [-5.396, -2.313, 22.348], [-2.692, -2.208, 22.352], [-10.703, -11.825, 22.335], [-6.701, -9.425, 22.322], [-2.695, -7.026, 22.337], [-6.698, -4.618, 22.356], [-2.688, -4.622, 24.487], [-6.687, -2.222, 24.479], [-6.698, -11.842, 24.458], [-10.7, -9.428, 24.457], [-6.705, -7.015, 24.462], [-1.383, -2.32, 24.481], [-9.404, -11.931, 24.469], [-5.396, -9.522, 24.447], [-9.419, -7.107, 24.467], [-5.393, -4.72, 24.501], [-4.038, -11.89, 24.476], [-8.057, -9.466, 24.47], [-4.046, -7.076, 24.492], [-8.052, -4.666, 24.503], [-4.042, -2.264, 24.5]]}, "structure_relaxed_in_r2scan": {"lattice_angstrom": [[-8.015, 0.0, 0.0], [-4.007, -12.022, 0.0], [1.931, -0.448, 42.521]], "species": ["Si", "Si", "Ti", "Ti", "Si", "Ti", "Si", "Si", "Si", "Si", "Ti", "Si", "Si", "Si", "Ti", "Si", "Si", "Si", "Si", "Si", "Si", "Si", "Si", "Si", "Si", "Ti", "Ti", "Ti", "Ti", "Ti", "Zn", "Ti", "Se", "Se", "Se", "Se", "Se", "Se", "Zn", "Zn", "Zn", "Zn", "Zn", "Se", "Se", "Se", "Se", "Se", "Se", "Zn", "Zn", "Zn", "Zn", "Zn", "Zn", "Se", "Se", "Se", "Se", "Se", "Se", "Zn", "Zn", "Zn", "Zn", "Zn", "Zn", "Se", "Se", "Se", "Se", "Se", "Se", "Zn", "Zn", "Zn", "Zn", "Zn", "Zn", "Se", "Se", "Se", "Se", "Se", "Se", "Zn", "Zn", "Zn", "Zn", "Zn", "Zn", "Se", "Se", "Se", "Se", "Se", "Se", "Zn", "Zn", "Zn", "Zn", "Zn", "Zn", "Se", "Se", "Se", "Se", "Se", "Se", "Zn", "Zn", "Zn", "Zn", "Zn", "Zn", "Se", "Se", "Se", "Se", "Se", "Se", "Zn", "Zn", "Zn", "Zn", "Zn", "Se", "Se", "Se", "Se", "Se", "Se", "Ti", "Ti", "Zn", "Ti", "Ti", "Ti", "Ti", "Ti", "Si", "Si", "Si", "Si", "Si", "Si", "Si", "Si", "Si", "Si", "Si", "Ti", "Si", "Ti", "Si", "Ti", "Si", "Si", "Si", "Si", "Si", "Si", "Ti", "Ti", "Ti", "Ti", "Ti", "Ti", "Ti", "Si", "Si", "Si", "Si", "Si", "Si", "Si", "Si", "Si", "Si", "Si", "Si", "Si", "Si", "Si", "Si", "Si", "Si", "Si", "Si", "Ti", "Ti", "Ti", "Ti", "Ti", "Ti", "Ti", "Ti", "Ti", "Ti", "Si", "Si", "Si", "Si", "Si", "Si", "Si", "Si", "Si", "Si", "Si", "Si", "Si", "Si", "Si", "Si", "Si", "Si", "Si", "Si", "Ti", "Ti", "Ti", "Ti", "Ti"], "cartesian_positions_angstrom": [[-9.292, -10.255, -15.943], [-6.67, -10.197, -15.935], [-7.974, -7.824, -15.96], [-3.98, -0.611, -15.914], [-2.668, -7.787, -15.904], [-3.981, -10.23, -15.897], [-6.652, -5.398, -15.865], [-5.286, -3.034, -15.878], [-9.326, -5.45, -15.847], [-5.299, -7.882, -15.879], [-7.977, -3.009, -15.832], [-1.292, -0.627, -15.875], [-2.622, -2.995, -15.835], [-6.668, -0.575, -15.871], [-3.988, -5.42, -15.836], [-9.377, -7.864, -13.884], [-10.545, -10.26, -13.871], [-5.421, -10.244, -13.842], [-2.554, -0.543, -13.82], [-6.592, -7.802, -13.83], [-5.416, -0.619, -13.814], [-6.508, -3.046, -13.777], [-2.606, -5.346, -13.74], [-1.33, -3.046, -13.673], [-5.365, -5.482, -13.625], [-7.989, -10.174, -13.623], [-3.944, -2.924, -13.626], [-7.993, -5.486, -13.601], [-3.948, -7.927, -13.535], [-7.996, -0.578, -13.562], [-8.157, -7.932, -11.764], [-2.095, -4.212, -11.528], [-3.969, -9.99, -11.53], [-4.122, -6.074, -11.499], [-8.096, -1.995, -11.287], [-3.909, -2.317, -11.165], [-8.01, -10.227, -11.064], [-8.039, -5.677, -11.033], [-5.852, -9.957, -9.892], [-6.046, -2.104, -9.885], [-5.902, -5.966, -9.778], [-10.136, -9.988, -9.746], [-1.953, -1.871, -9.648], [-2.013, -4.052, -8.601], [-10.065, -7.898, -8.606], [-6.04, -0.061, -8.495], [-5.993, -7.999, -8.458], [-5.978, -11.894, -8.387], [-5.986, -4.001, -8.386], [-8.135, -8.026, -7.158], [-8.091, -4.059, -7.116], [-3.915, -8.005, -7.094], [-3.912, -3.985, -7.082], [-8.053, -11.991, -7.05], [-7.976, -0.022, -6.99], [-8.024, -6.039, -5.675], [-8.02, -2.054, -5.656], [-3.998, -5.998, -5.662], [-3.999, -1.986, -5.659], [-8.024, -9.99, -5.662], [-4.0, -10.005, -5.647], [-6.011, -10.018, -4.25], [-6.011, -6.011, -4.25], [-10.018, -10.018, -4.25], [-2.004, -6.011, -4.25], [-2.004, -2.004, -4.25], [-6.011, -2.004, -4.25], [-6.011, -8.014, -2.834], [-6.011, -4.007, -2.834], [-10.018, -8.014, -2.834], [-2.004, -4.007, -2.834], [-2.004, 0.0, -2.834], [-6.011, 0.0, -2.834], [0.0, 0.0, -1.417], [-4.007, -8.014, -1.417], [-4.007, 0.0, -1.417], [-8.014, -8.014, -1.417], [-8.014, -4.007, -1.417], [-4.007, -4.007, -1.417], [-4.007, -10.018, 0.0], [-4.007, -6.011, 0.0], [-8.014, -10.018, 0.0], [-8.014, -6.011, 0.0], [-8.014, -2.004, 0.0], [-4.007, -2.004, 0.0], [-6.011, -2.004, 1.417], [-10.018, -10.018, 1.417], [-2.004, -2.004, 1.417], [-6.011, -10.018, 1.417], [-6.011, -6.011, 1.417], [-2.004, -6.011, 1.417], [-6.011, 0.0, 2.834], [-10.018, -8.014, 2.834], [-2.004, 0.0, 2.834], [-6.011, -8.014, 2.834], [-6.011, -4.007, 2.834], [-2.004, -4.007, 2.834], [-4.007, -4.007, 4.25], [-4.007, 0.0, 4.25], [-8.014, -4.007, 4.25], [0.0, 0.0, 4.25], [-4.007, -8.014, 4.25], [-8.014, -8.014, 4.25], [-4.008, -2.011, 5.683], [-8.018, -10.004, 5.673], [-8.008, -2.014, 5.675], [-3.996, -10.012, 5.63], [-4.009, -6.015, 5.67], [-8.02, -6.016, 5.695], [-5.982, -9.944, 7.037], [-10.038, -9.964, 7.072], [-1.996, -2.045, 7.08], [-6.012, -2.018, 7.093], [-10.034, -6.078, 7.112], [-6.005, -6.058, 7.101], [-5.97, -11.98, 8.386], [-10.027, -11.994, 8.458], [-2.017, -4.046, 8.528], [-5.992, -4.036, 8.521], [-10.243, -8.043, 8.564], [-5.821, -8.028, 8.557], [-8.036, -8.131, 9.322], [-7.962, -11.854, 9.744], [-4.031, -11.883, 9.84], [-7.999, -4.152, 9.892], [-4.012, -4.069, 9.952], [-8.147, -2.015, 11.141], [-8.028, -6.37, 11.166], [-3.848, -1.806, 11.232], [-4.042, -9.772, 11.162], [-7.958, -9.926, 11.305], [-4.049, -6.084, 11.409], [-5.901, -8.028, 11.516], [-10.094, -8.12, 11.615], [-6.04, -1.25, 12.022], [-8.033, -11.983, 13.587], [-8.139, -6.899, 13.677], [-3.958, -9.478, 13.67], [-4.068, -4.761, 13.693], [-8.047, -2.273, 13.716], [-9.314, -9.421, 13.711], [-10.634, -11.682, 13.785], [-5.422, -11.96, 13.812], [-2.725, -7.075, 13.809], [-6.708, -4.702, 13.872], [-9.48, -4.623, 13.903], [-2.583, -2.256, 13.901], [-5.492, -2.564, 14.014], [-6.096, -8.275, 14.027], [-9.35, -11.945, 15.852], [-6.704, -11.804, 15.851], [-7.996, -9.437, 15.865], [-10.665, -9.439, 15.877], [-4.112, -7.091, 15.882], [-9.416, -7.068, 15.913], [-4.023, -11.889, 15.943], [-5.401, -4.738, 15.921], [-2.741, -4.628, 15.949], [-5.363, -9.585, 15.916], [-6.754, -6.961, 15.96], [-1.357, -2.3, 15.983], [-6.738, -2.2, 16.0], [-4.031, -2.265, 15.966], [-8.066, -4.656, 16.024], [-6.054, -3.483, 18.07], [-2.051, -1.035, 18.053], [-10.045, -10.685, 18.01], [-6.052, -8.285, 18.04], [-2.05, -5.867, 18.065], [-7.404, -10.707, 18.04], [-3.401, -8.317, 18.032], [-7.414, -5.917, 18.126], [-3.4, -3.506, 18.1], [-7.401, -1.074, 18.108], [-4.692, -1.01, 18.076], [-4.681, -10.639, 18.076], [-8.708, -8.246, 18.037], [-4.696, -5.851, 18.081], [-8.723, -3.424, 18.125], [-4.704, -3.423, 20.226], [-0.705, -1.03, 20.221], [-8.71, -10.637, 20.181], [-4.705, -8.234, 20.19], [-8.722, -5.83, 20.23], [-3.396, -1.108, 20.209], [-11.39, -10.716, 20.191], [-7.402, -8.302, 20.193], [-3.394, -5.903, 20.217], [-7.391, -3.504, 20.236], [-6.047, -10.674, 20.211], [-10.061, -8.269, 20.212], [-6.052, -5.867, 20.247], [-2.049, -3.467, 20.252], [-6.046, -1.06, 20.237], [-4.051, -4.672, 22.353], [-8.053, -2.26, 22.348], [-8.056, -11.875, 22.321], [-4.045, -9.474, 22.305], [-8.06, -7.075, 22.328], [-5.389, -11.909, 22.333], [-9.402, -9.515, 22.33], [-5.394, -7.12, 22.354], [-9.403, -4.708, 22.372], [-5.392, -2.301, 22.366], [-2.702, -2.224, 22.367], [-10.714, -11.832, 22.344], [-6.711, -9.427, 22.323], [-2.707, -7.037, 22.352], [-6.712, -4.634, 22.372], [-2.696, -4.637, 24.508], [-6.694, -2.232, 24.504], [-6.707, -11.856, 24.462], [-10.71, -9.433, 24.467], [-6.712, -7.006, 24.471], [-1.386, -2.322, 24.497], [-9.407, -11.916, 24.474], [-5.391, -9.516, 24.44], [-9.419, -7.091, 24.492], [-5.399, -4.699, 24.525], [-4.044, -11.898, 24.497], [-8.057, -9.46, 24.486], [-4.049, -7.072, 24.52], [-8.058, -4.662, 24.538], [-4.047, -2.26, 24.528]]}}, {"contact_face": "(010)", "contact_strains_percent": [-1.0, -4.4], "area_angstrom2": 96.3, "formula": "Se54Si60Ti36Zn48", "electron_barrier_eV": 0.75, "hole_barrier_eV": 1.54, "interface_energy_J_per_m2": 1.14, "rough_electron_barriers_at_the_semiconductors_upper_and_lower_faces_from_the_field_in_its_middle_eV": [0.62, 0.87], "k_mesh": [4, 2, 1], "largest_force_eV_per_angstrom": 0.087, "relaxation_settled": true, "thickest_mixed_layer_angstrom": 0.0, "contact_atoms": 96, "contact_atoms_over_3.6_angstrom_from_the_semiconductors": 69, "structure_from_the_learned_potential": {"lattice_angstrom": [[-8.015, 0.0, 0.0], [-4.007, -12.022, 0.0], [4.0, 3.599, 38.787]], "species": ["Si", "Si", "Si", "Si", "Si", "Ti", "Ti", "Ti", "Ti", "Ti", "Si", "Si", "Si", "Si", "Si", "Si", "Si", "Si", "Si", "Si", "Ti", "Ti", "Ti", "Ti", "Ti", "Ti", "Se", "Se", "Se", "Se", "Se", "Se", "Zn", "Zn", "Zn", "Zn", "Zn", "Zn", "Se", "Se", "Se", "Se", "Se", "Se", "Zn", "Zn", "Zn", "Zn", "Zn", "Zn", "Se", "Se", "Se", "Se", "Se", "Se", "Zn", "Zn", "Zn", "Zn", "Zn", "Zn", "Se", "Se", "Se", "Se", "Se", "Se", "Zn", "Zn", "Zn", "Zn", "Zn", "Zn", "Se", "Se", "Se", "Se", "Se", "Se", "Zn", "Zn", "Zn", "Zn", "Zn", "Zn", "Se", "Se", "Se", "Se", "Se", "Se", "Zn", "Zn", "Zn", "Zn", "Zn", "Zn", "Se", "Se", "Se", "Se", "Se", "Se", "Zn", "Zn", "Zn", "Zn", "Zn", "Zn", "Se", "Se", "Se", "Se", "Se", "Se", "Zn", "Zn", "Zn", "Zn", "Zn", "Zn", "Se", "Se", "Se", "Se", "Se", "Se", "Ti", "Ti", "Ti", "Ti", "Ti", "Si", "Si", "Si", "Si", "Si", "Si", "Si", "Si", "Si", "Si", "Ti", "Ti", "Ti", "Ti", "Ti", "Si", "Si", "Si", "Si", "Si", "Si", "Si", "Si", "Si", "Si", "Ti", "Ti", "Ti", "Ti", "Ti", "Si", "Si", "Si", "Si", "Si", "Si", "Si", "Si", "Si", "Si", "Ti", "Ti", "Ti", "Ti", "Ti", "Si", "Si", "Si", "Si", "Si", "Si", "Si", "Si", "Si", "Si", "Ti", "Ti", "Ti", "Ti", "Ti", "Si", "Si", "Si", "Si", "Si"], "cartesian_positions_angstrom": [[-4.014, -6.006, -16.234], [-4.012, -10.856, -16.09], [-4.012, -1.156, -16.086], [-8.009, -3.626, -16.054], [-8.03, -8.388, -16.054], [-4.026, -8.434, -15.589], [-4.001, -3.577, -15.585], [-8.047, -1.242, -15.425], [-7.995, -10.773, -15.424], [-8.023, -6.008, -15.337], [-6.018, 0.002, -14.649], [-5.95, -4.8, -14.581], [-10.091, -7.22, -14.567], [-2.084, -2.415, -14.35], [-5.94, -9.601, -14.356], [-2.012, 0.003, -14.213], [-5.944, -7.18, -14.148], [-2.086, -4.836, -14.148], [-5.974, -2.401, -14.108], [-10.069, -9.618, -14.108], [-4.064, -0.981, -13.248], [-3.966, -11.037, -13.252], [-8.01, -3.704, -13.198], [-8.027, -8.318, -13.196], [-3.957, -8.115, -12.89], [-4.077, -3.909, -12.887], [-8.012, -6.011, -11.61], [-8.005, -1.754, -11.474], [-8.019, -10.27, -11.475], [-4.004, -6.01, -11.342], [-3.964, -2.151, -11.056], [-4.038, -9.87, -11.055], [-9.908, -6.0, -10.006], [-6.114, -6.019, -10.005], [-6.148, -1.996, -9.889], [-9.87, -10.023, -9.888], [-6.192, -10.032, -9.866], [-1.812, -1.99, -9.862], [-6.05, -4.038, -8.533], [-9.975, -7.981, -8.531], [-6.064, -7.986, -8.522], [-1.946, -4.036, -8.52], [-6.009, 0.001, -8.474], [-2.002, 0.0, -8.457], [-4.003, -4.022, -7.142], [-4.008, -7.998, -7.143], [-8.002, -4.021, -7.059], [-8.021, -7.999, -7.06], [-12.014, -11.992, -7.055], [-4.011, -0.028, -7.054], [-8.014, -6.01, -5.644], [-8.013, -1.998, -5.667], [-4.008, -6.01, -5.693], [-4.008, -2.04, -5.674], [-8.016, -10.022, -5.667], [-4.006, -9.98, -5.674], [-6.011, -10.018, -4.25], [-6.011, -6.011, -4.25], [-10.018, -10.018, -4.25], [-2.004, -6.011, -4.25], [-2.004, -2.004, -4.25], [-6.011, -2.004, -4.25], [-6.011, -8.014, -2.834], [-6.011, -4.007, -2.834], [-10.018, -8.014, -2.834], [-2.004, -4.007, -2.834], [-2.004, 0.0, -2.834], [-6.011, 0.0, -2.834], [0.0, 0.0, -1.417], [-4.007, -8.014, -1.417], [-4.007, 0.0, -1.417], [-8.014, -8.014, -1.417], [-8.014, -4.007, -1.417], [-4.007, -4.007, -1.417], [-4.007, -10.018, 0.0], [-4.007, -6.011, 0.0], [-8.014, -10.018, 0.0], [-8.014, -6.011, 0.0], [-8.014, -2.004, 0.0], [-4.007, -2.004, 0.0], [-6.011, -2.004, 1.417], [-10.018, -10.018, 1.417], [-2.004, -2.004, 1.417], [-6.011, -10.018, 1.417], [-6.011, -6.011, 1.417], [-2.004, -6.011, 1.417], [-6.011, 0.0, 2.834], [-10.018, -8.014, 2.834], [-2.004, 0.0, 2.834], [-6.011, -8.014, 2.834], [-6.011, -4.007, 2.834], [-2.004, -4.007, 2.834], [-4.007, -4.007, 4.25], [-4.007, 0.0, 4.25], [-8.014, -4.007, 4.25], [0.0, 0.0, 4.25], [-4.007, -8.014, 4.25], [-8.014, -8.014, 4.25], [-4.023, -1.994, 5.674], [-8.004, -10.028, 5.674], [-8.005, -1.993, 5.68], [-4.022, -10.03, 5.679], [-4.031, -6.012, 5.659], [-7.996, -6.01, 5.659], [-2.006, -6.011, 7.021], [-10.017, -10.065, 7.068], [-2.01, -1.959, 7.069], [-6.013, -6.01, 7.109], [-6.016, -10.029, 7.121], [-6.01, -1.993, 7.122], [-10.014, -8.024, 8.411], [-2.017, -4.001, 8.414], [-6.018, -8.019, 8.526], [-6.007, -4.003, 8.529], [-6.031, -12.032, 8.579], [-10.006, -12.013, 8.58], [-8.09, -4.02, 9.844], [-3.937, -8.002, 9.846], [-8.09, -8.017, 9.874], [-3.938, -4.008, 9.882], [-12.026, -12.019, 9.974], [-8.018, -12.022, 10.043], [-8.056, -6.006, 11.289], [-3.981, -6.02, 11.295], [-8.024, -2.084, 11.372], [-4.013, -9.938, 11.375], [-8.003, -9.916, 11.461], [-4.031, -2.104, 11.461], [-10.022, -6.011, 12.939], [-5.992, -8.545, 12.956], [-6.036, -3.483, 12.96], [-1.995, -1.32, 12.984], [-10.035, -10.705, 12.989], [-6.018, -6.015, 13.749], [-10.052, -8.366, 13.813], [-1.99, -3.659, 13.814], [-6.055, -1.125, 13.816], [-5.984, -10.901, 13.819], [-4.014, -0.004, 14.388], [-4.033, -4.812, 14.384], [-8.002, -7.217, 14.381], [-4.019, -9.623, 14.42], [-8.015, -2.407, 14.418], [-4.024, -2.408, 15.07], [-8.017, -9.62, 15.069], [-4.028, -7.218, 15.093], [-8.012, -4.81, 15.09], [-0.01, -0.004, 15.117], [-2.013, -6.015, 15.88], [-10.018, -10.815, 15.9], [-2.024, -1.215, 15.902], [-6.018, -3.604, 15.905], [-6.023, -8.427, 15.906], [-2.014, -3.616, 16.359], [-6.021, -1.203, 16.362], [-6.022, -10.83, 16.363], [-10.028, -8.416, 16.359], [-6.02, -6.016, 16.325], [-8.027, -2.409, 17.219], [-4.019, -0.005, 17.219], [-4.016, -9.617, 17.22], [-8.023, -7.221, 17.203], [-4.019, -4.812, 17.211], [-8.025, -4.817, 17.854], [-4.018, -2.411, 17.866], [-0.012, -0.001, 17.869], [-8.028, -9.622, 17.866], [-4.018, -7.215, 17.867], [-2.012, -6.016, 18.551], [-6.021, -3.611, 18.551], [-2.016, -1.206, 18.555], [-10.029, -10.82, 18.558], [-6.023, -8.418, 18.544], [-10.03, -8.418, 19.217], [-6.02, -6.014, 19.212], [-2.021, -3.615, 19.21], [-6.016, -1.202, 19.209], [-6.025, -10.822, 19.22], [-8.02, -7.229, 20.013], [-4.02, -4.811, 20.036], [-8.026, -2.41, 20.006], [-4.02, -0.006, 20.04], [-4.024, -9.611, 20.018], [-8.03, -4.825, 20.512], [-4.02, -2.41, 20.564], [-0.005, 0.004, 20.517], [-8.035, -9.628, 20.557], [-4.01, -7.211, 20.557], [-6.023, -3.622, 21.368], [-2.017, -1.195, 21.365], [-10.033, -10.829, 21.4], [-6.023, -8.42, 21.354], [-2.012, -6.008, 21.396], [-6.006, -6.036, 22.069], [-2.053, -3.595, 22.067], [-5.99, -1.222, 22.069], [-6.042, -10.804, 22.068], [-10.032, -8.418, 22.031]]}, "structure_relaxed_in_r2scan": {"lattice_angstrom": [[-8.015, 0.0, 0.0], [-4.007, -12.022, 0.0], [4.002, 3.602, 38.794]], "species": ["Si", "Si", "Si", "Si", "Si", "Ti", "Ti", "Ti", "Ti", "Ti", "Si", "Si", "Si", "Si", "Si", "Si", "Si", "Si", "Si", "Si", "Ti", "Ti", "Ti", "Ti", "Ti", "Ti", "Se", "Se", "Se", "Se", "Se", "Se", "Zn", "Zn", "Zn", "Zn", "Zn", "Zn", "Se", "Se", "Se", "Se", "Se", "Se", "Zn", "Zn", "Zn", "Zn", "Zn", "Zn", "Se", "Se", "Se", "Se", "Se", "Se", "Zn", "Zn", "Zn", "Zn", "Zn", "Zn", "Se", "Se", "Se", "Se", "Se", "Se", "Zn", "Zn", "Zn", "Zn", "Zn", "Zn", "Se", "Se", "Se", "Se", "Se", "Se", "Zn", "Zn", "Zn", "Zn", "Zn", "Zn", "Se", "Se", "Se", "Se", "Se", "Se", "Zn", "Zn", "Zn", "Zn", "Zn", "Zn", "Se", "Se", "Se", "Se", "Se", "Se", "Zn", "Zn", "Zn", "Zn", "Zn", "Zn", "Se", "Se", "Se", "Se", "Se", "Se", "Zn", "Zn", "Zn", "Zn", "Zn", "Zn", "Se", "Se", "Se", "Se", "Se", "Se", "Ti", "Ti", "Ti", "Ti", "Ti", "Si", "Si", "Si", "Si", "Si", "Si", "Si", "Si", "Si", "Si", "Ti", "Ti", "Ti", "Ti", "Ti", "Si", "Si", "Si", "Si", "Si", "Si", "Si", "Si", "Si", "Si", "Ti", "Ti", "Ti", "Ti", "Ti", "Si", "Si", "Si", "Si", "Si", "Si", "Si", "Si", "Si", "Si", "Ti", "Ti", "Ti", "Ti", "Ti", "Si", "Si", "Si", "Si", "Si", "Si", "Si", "Si", "Si", "Si", "Ti", "Ti", "Ti", "Ti", "Ti", "Si", "Si", "Si", "Si", "Si"], "cartesian_positions_angstrom": [[-4.013, -6.005, -16.211], [-4.022, -10.85, -16.082], [-4.002, -1.162, -16.082], [-8.015, -3.621, -16.078], [-8.02, -8.394, -16.082], [-4.026, -8.433, -15.567], [-3.996, -3.578, -15.564], [-8.046, -1.24, -15.429], [-7.993, -10.774, -15.425], [-8.02, -6.008, -15.395], [-6.015, 0.003, -14.681], [-5.959, -4.793, -14.598], [-10.078, -7.222, -14.592], [-2.075, -2.43, -14.37], [-5.943, -9.585, -14.366], [-2.006, 0.0, -14.176], [-5.938, -7.174, -14.128], [-2.087, -4.841, -14.124], [-5.96, -2.435, -14.088], [-10.077, -9.582, -14.091], [-4.065, -0.994, -13.258], [-3.955, -11.024, -13.256], [-8.012, -3.699, -13.157], [-8.023, -8.32, -13.157], [-3.962, -8.055, -12.852], [-4.068, -3.975, -12.85], [-8.015, -6.009, -11.602], [-8.014, -1.718, -11.484], [-8.016, -10.303, -11.487], [-4.009, -6.014, -11.266], [-3.982, -2.166, -11.052], [-4.031, -9.858, -11.047], [-9.895, -5.994, -9.996], [-6.135, -6.026, -9.994], [-6.157, -1.992, -9.905], [-9.869, -10.028, -9.904], [-6.191, -10.042, -9.887], [-1.823, -1.981, -9.885], [-6.062, -4.033, -8.527], [-9.966, -7.987, -8.527], [-6.071, -7.998, -8.516], [-1.944, -4.024, -8.515], [-6.01, 0.0, -8.472], [-2.004, -0.0, -8.453], [-4.006, -4.023, -7.152], [-4.007, -7.998, -7.153], [-8.006, -4.018, -7.052], [-8.022, -8.003, -7.052], [-12.016, -11.987, -7.057], [-4.012, -0.034, -7.056], [-8.014, -6.01, -5.636], [-8.013, -1.994, -5.662], [-4.007, -6.011, -5.694], [-4.008, -2.044, -5.671], [-8.016, -10.027, -5.661], [-4.006, -9.977, -5.672], [-6.011, -10.018, -4.25], [-6.011, -6.011, -4.25], [-10.018, -10.018, -4.25], [-2.004, -6.011, -4.25], [-2.004, -2.004, -4.25], [-6.011, -2.004, -4.25], [-6.011, -8.014, -2.834], [-6.011, -4.007, -2.834], [-10.018, -8.014, -2.834], [-2.004, -4.007, -2.834], [-2.004, 0.0, -2.834], [-6.011, 0.0, -2.834], [0.0, 0.0, -1.417], [-4.007, -8.014, -1.417], [-4.007, 0.0, -1.417], [-8.014, -8.014, -1.417], [-8.014, -4.007, -1.417], [-4.007, -4.007, -1.417], [-4.007, -10.018, 0.0], [-4.007, -6.011, 0.0], [-8.014, -10.018, 0.0], [-8.014, -6.011, 0.0], [-8.014, -2.004, 0.0], [-4.007, -2.004, 0.0], [-6.011, -2.004, 1.417], [-10.018, -10.018, 1.417], [-2.004, -2.004, 1.417], [-6.011, -10.018, 1.417], [-6.011, -6.011, 1.417], [-2.004, -6.011, 1.417], [-6.011, 0.0, 2.834], [-10.018, -8.014, 2.834], [-2.004, 0.0, 2.834], [-6.011, -8.014, 2.834], [-6.011, -4.007, 2.834], [-2.004, -4.007, 2.834], [-4.007, -4.007, 4.25], [-4.007, 0.0, 4.25], [-8.014, -4.007, 4.25], [0.0, 0.0, 4.25], [-4.007, -8.014, 4.25], [-8.014, -8.014, 4.25], [-4.022, -1.994, 5.67], [-8.004, -10.028, 5.672], [-8.007, -1.991, 5.691], [-4.019, -10.031, 5.691], [-4.03, -6.014, 5.661], [-7.996, -6.008, 5.662], [-2.007, -6.011, 7.023], [-10.008, -10.065, 7.076], [-2.019, -1.955, 7.073], [-6.013, -6.01, 7.115], [-6.024, -10.027, 7.126], [-6.003, -1.994, 7.125], [-9.996, -8.02, 8.422], [-2.038, -4.0, 8.418], [-6.03, -8.02, 8.532], [-5.998, -4.0, 8.531], [-6.053, -12.029, 8.586], [-9.986, -12.014, 8.587], [-8.096, -4.006, 9.834], [-3.937, -8.009, 9.843], [-8.085, -7.989, 9.921], [-3.945, -4.03, 9.924], [-12.027, -12.021, 9.958], [-8.02, -12.02, 10.099], [-8.023, -5.953, 11.309], [-4.007, -6.059, 11.322], [-8.021, -2.062, 11.337], [-4.023, -9.958, 11.341], [-8.012, -9.899, 11.515], [-4.025, -2.123, 11.522], [-10.017, -6.012, 12.905], [-5.958, -8.531, 12.956], [-6.082, -3.487, 12.948], [-1.96, -1.327, 12.956], [-10.079, -10.686, 12.951], [-6.02, -6.008, 13.759], [-10.069, -8.358, 13.8], [-1.962, -3.666, 13.787], [-6.088, -1.108, 13.783], [-5.958, -10.904, 13.794], [-4.021, 0.005, 14.415], [-4.025, -4.804, 14.41], [-8.007, -7.221, 14.4], [-4.02, -9.612, 14.492], [-8.017, -2.407, 14.489], [-4.026, -2.402, 14.984], [-8.019, -9.617, 15.011], [-4.032, -7.205, 15.082], [-8.006, -4.816, 15.088], [-0.011, -0.001, 15.112], [-2.012, -6.014, 15.878], [-10.012, -10.812, 15.896], [-2.037, -1.208, 15.892], [-6.004, -3.599, 15.899], [-6.029, -8.422, 15.903], [-2.019, -3.609, 16.345], [-6.014, -1.198, 16.354], [-6.026, -10.821, 16.361], [-10.029, -8.413, 16.362], [-6.016, -6.013, 16.352], [-8.025, -2.405, 17.186], [-4.021, 0.002, 17.196], [-4.018, -9.616, 17.202], [-8.023, -7.215, 17.179], [-4.011, -4.81, 17.192], [-8.028, -4.806, 17.833], [-4.015, -2.405, 17.846], [-0.009, -0.002, 17.838], [-8.027, -9.613, 17.85], [-4.014, -7.216, 17.847], [-2.008, -6.014, 18.555], [-6.026, -3.608, 18.545], [-2.01, -1.2, 18.552], [-10.031, -10.818, 18.56], [-6.022, -8.414, 18.548], [-10.028, -8.417, 19.213], [-6.019, -6.009, 19.199], [-2.018, -3.606, 19.188], [-6.015, -1.205, 19.191], [-6.024, -10.818, 19.208], [-8.015, -7.219, 19.986], [-4.015, -4.811, 20.0], [-8.024, -2.405, 20.0], [-4.02, -0.0, 20.003], [-4.025, -9.61, 19.995], [-8.029, -4.812, 20.531], [-4.016, -2.405, 20.551], [-0.003, 0.004, 20.536], [-8.03, -9.621, 20.566], [-4.014, -7.208, 20.568], [-6.019, -3.612, 21.359], [-2.014, -1.196, 21.356], [-10.028, -10.82, 21.374], [-6.021, -8.415, 21.354], [-2.013, -6.01, 21.368], [-6.012, -6.024, 22.066], [-2.031, -3.602, 22.026], [-6.002, -1.207, 22.036], [-6.029, -10.806, 22.063], [-10.028, -8.416, 22.012]]}}, {"contact_face": "(001)", "contact_strains_percent": [0.6, -2.6], "area_angstrom2": 96.3, "formula": "Se54Si79Ti43Zn48", "electron_barrier_eV": 0.68, "hole_barrier_eV": 1.61, "interface_energy_J_per_m2": 1.39, "rough_electron_barriers_at_the_semiconductors_upper_and_lower_faces_from_the_field_in_its_middle_eV": [0.61, 0.74], "k_mesh": [4, 2, 1], "largest_force_eV_per_angstrom": 0.096, "relaxation_settled": true, "thickest_mixed_layer_angstrom": 0.5, "contact_atoms": 122, "contact_atoms_over_3.6_angstrom_from_the_semiconductors": 90, "structure_from_the_learned_potential": {"lattice_angstrom": [[-8.015, 0.0, 0.0], [-4.007, -12.022, 0.0], [0.083, 2.678, 42.249]], "species": ["Ti", "Ti", "Ti", "Si", "Si", "Si", "Si", "Si", "Si", "Ti", "Si", "Si", "Si", "Ti", "Si", "Si", "Si", "Si", "Si", "Si", "Si", "Si", "Si", "Ti", "Ti", "Si", "Si", "Ti", "Ti", "Ti", "Zn", "Ti", "Ti", "Se", "Se", "Se", "Se", "Se", "Se", "Zn", "Zn", "Zn", "Zn", "Zn", "Se", "Se", "Se", "Se", "Se", "Se", "Zn", "Zn", "Zn", "Zn", "Zn", "Zn", "Se", "Se", "Se", "Se", "Se", "Se", "Zn", "Zn", "Zn", "Zn", "Zn", "Zn", "Se", "Se", "Se", "Se", "Se", "Se", "Zn", "Zn", "Zn", "Zn", "Zn", "Zn", "Se", "Se", "Se", "Se", "Se", "Se", "Zn", "Zn", "Zn", "Zn", "Zn", "Zn", "Se", "Se", "Se", "Se", "Se", "Se", "Zn", "Zn", "Zn", "Zn", "Zn", "Zn", "Se", "Se", "Se", "Se", "Se", "Se", "Zn", "Zn", "Zn", "Zn", "Zn", "Zn", "Se", "Se", "Se", "Se", "Se", "Se", "Zn", "Zn", "Zn", "Zn", "Zn", "Zn", "Se", "Se", "Se", "Se", "Se", "Ti", "Se", "Ti", "Ti", "Si", "Ti", "Si", "Ti", "Si", "Si", "Si", "Si", "Si", "Si", "Si", "Ti", "Ti", "Ti", "Si", "Ti", "Si", "Ti", "Ti", "Si", "Si", "Si", "Si", "Si", "Si", "Si", "Si", "Ti", "Ti", "Ti", "Ti", "Ti", "Si", "Si", "Si", "Si", "Si", "Si", "Si", "Si", "Si", "Si", "Ti", "Ti", "Ti", "Ti", "Ti", "Si", "Si", "Si", "Si", "Si", "Si", "Si", "Si", "Si", "Si", "Ti", "Ti", "Ti", "Ti", "Ti", "Si", "Si", "Si", "Si", "Si", "Si", "Si", "Si", "Si", "Si", "Ti", "Ti", "Ti", "Ti", "Ti", "Si", "Si", "Si", "Si", "Si", "Si", "Si", "Si", "Si", "Si"], "cartesian_positions_angstrom": [[-9.958, -8.336, -16.124], [-1.94, -3.545, -16.105], [-5.914, -10.725, -16.06], [-7.265, -3.563, -16.027], [-4.632, -8.296, -16.035], [-8.679, -5.945, -16.038], [-4.634, -3.494, -16.024], [-3.249, -1.144, -16.023], [-3.241, -5.933, -16.019], [-5.951, -5.929, -16.0], [-8.614, -10.726, -16.007], [-11.231, -10.752, -15.991], [-7.252, -8.362, -15.998], [-5.952, -1.136, -15.978], [-0.623, -1.103, -15.966], [-6.456, -12.048, -14.042], [-1.268, -2.472, -13.969], [-9.32, -7.139, -13.975], [-5.155, -9.486, -13.953], [-9.358, -11.796, -13.955], [-10.59, -9.497, -13.959], [-5.16, -4.598, -13.942], [-6.726, -7.217, -13.891], [-7.949, -4.822, -13.851], [-3.991, -7.074, -13.859], [-6.601, -2.519, -13.814], [-2.586, -4.688, -13.831], [-7.89, -9.572, -13.805], [-3.896, -2.31, -13.802], [-11.927, -11.929, -13.659], [-7.817, -11.96, -12.067], [-5.77, -8.369, -11.795], [-1.516, -3.344, -11.596], [-7.483, -1.733, -11.638], [-4.16, -6.441, -11.325], [-8.154, -5.495, -11.304], [-4.17, -10.32, -11.248], [-3.773, -2.158, -11.193], [-7.98, -9.737, -11.146], [-6.109, -5.827, -9.931], [-2.124, -6.102, -9.86], [-10.206, -10.025, -9.833], [-5.85, -1.962, -9.818], [-5.972, -10.25, -9.556], [-1.991, -3.967, -8.71], [-6.034, -7.976, -8.561], [-2.014, -0.267, -8.461], [-10.043, -8.045, -8.459], [-9.976, -12.005, -8.439], [-5.986, -3.955, -8.453], [-8.094, -4.01, -7.147], [-3.9, -3.969, -7.138], [-0.057, -0.02, -7.075], [-7.928, -12.022, -7.036], [-4.043, -7.986, -7.051], [-8.014, -8.018, -7.057], [-8.017, -5.999, -5.696], [-8.016, -2.036, -5.675], [-4.002, -5.969, -5.693], [-4.006, -2.021, -5.654], [-8.01, -10.009, -5.656], [-4.014, -10.011, -5.68], [-6.011, -10.018, -4.25], [-6.011, -6.011, -4.25], [-10.018, -10.018, -4.25], [-2.004, -6.011, -4.25], [-2.004, -2.004, -4.25], [-6.011, -2.004, -4.25], [-6.011, -8.014, -2.834], [-6.011, -4.007, -2.834], [-10.018, -8.014, -2.834], [-2.004, -4.007, -2.834], [-2.004, 0.0, -2.834], [-6.011, 0.0, -2.834], [0.0, 0.0, -1.417], [-4.007, -8.014, -1.417], [-4.007, 0.0, -1.417], [-8.014, -8.014, -1.417], [-8.014, -4.007, -1.417], [-4.007, -4.007, -1.417], [-4.007, -10.018, 0.0], [-4.007, -6.011, 0.0], [-8.014, -10.018, 0.0], [-8.014, -6.011, 0.0], [-8.014, -2.004, 0.0], [-4.007, -2.004, 0.0], [-6.011, -2.004, 1.417], [-10.018, -10.018, 1.417], [-2.004, -2.004, 1.417], [-6.011, -10.018, 1.417], [-6.011, -6.011, 1.417], [-2.004, -6.011, 1.417], [-6.011, 0.0, 2.834], [-10.018, -8.014, 2.834], [-2.004, 0.0, 2.834], [-6.011, -8.014, 2.834], [-6.011, -4.007, 2.834], [-2.004, -4.007, 2.834], [-4.007, -4.007, 4.25], [-4.007, 0.0, 4.25], [-8.014, -4.007, 4.25], [0.0, 0.0, 4.25], [-4.007, -8.014, 4.25], [-8.014, -8.014, 4.25], [-4.0, -2.005, 5.636], [-8.033, -10.012, 5.716], [-8.018, -2.001, 5.645], [-4.003, -10.014, 5.691], [-3.999, -6.01, 5.696], [-8.036, -6.024, 5.711], [-6.001, -1.941, 6.997], [-2.008, -2.076, 7.017], [-6.011, -6.048, 7.093], [-6.006, -9.997, 7.097], [-10.041, -10.007, 7.134], [-2.021, -5.999, 7.142], [-6.021, -3.936, 8.382], [-2.007, -0.08, 8.412], [-10.004, -12.052, 8.545], [-5.863, -8.025, 8.589], [-1.972, -3.974, 8.571], [-10.171, -8.01, 8.619], [-8.034, -7.919, 9.573], [-4.089, -3.852, 9.809], [-8.06, -0.21, 9.808], [-7.936, -12.003, 9.874], [-7.903, -3.838, 9.89], [-2.831, -8.105, 11.123], [-4.23, -5.918, 11.163], [-7.654, -5.905, 11.178], [-7.81, -9.917, 11.231], [-4.316, -10.32, 11.228], [-4.001, -1.949, 11.378], [-5.84, -8.052, 11.387], [-7.977, -2.088, 11.679], [-5.815, -5.738, 13.291], [-5.914, -10.334, 13.32], [-3.069, -5.565, 13.318], [-1.887, -3.135, 13.373], [-11.111, -10.476, 13.38], [-5.754, -0.954, 13.389], [-8.673, -5.796, 13.376], [-8.617, -10.685, 13.465], [-4.405, -8.144, 13.482], [-6.867, -3.361, 13.482], [-7.163, -7.966, 13.557], [-2.973, -0.681, 13.558], [-4.451, -3.445, 13.551], [-9.778, -8.159, 13.58], [-7.885, -4.467, 15.5], [-3.814, -6.837, 15.542], [-6.613, -2.026, 15.53], [-11.884, -11.676, 15.544], [-5.179, -9.243, 15.555], [-3.863, -2.037, 15.55], [-7.895, -9.275, 15.563], [-6.508, -6.834, 15.567], [-2.542, -4.419, 15.563], [-1.168, -2.027, 15.557], [-5.196, -4.513, 15.596], [-6.522, -11.581, 15.61], [-9.185, -11.715, 15.626], [-10.6, -9.31, 15.64], [-9.15, -6.861, 15.64], [-9.878, -5.643, 17.718], [-5.861, -8.05, 17.712], [-9.864, -10.473, 17.749], [-1.846, -0.84, 17.713], [-5.874, -3.248, 17.692], [-7.168, -5.633, 17.69], [-3.152, -8.053, 17.706], [-7.162, -10.439, 17.715], [-7.158, -0.827, 17.701], [-3.154, -3.239, 17.69], [-4.57, -5.674, 17.712], [-8.574, -8.068, 17.722], [-4.557, -10.464, 17.696], [-4.555, -0.869, 17.712], [-8.582, -3.246, 17.659], [-7.858, -6.852, 19.827], [-3.854, -9.261, 19.835], [-7.866, -11.663, 19.83], [-7.871, -2.052, 19.819], [-3.855, -4.452, 19.826], [-2.557, -6.858, 19.838], [-6.562, -9.253, 19.84], [-10.581, -11.675, 19.849], [-2.569, -2.045, 19.826], [-6.567, -4.448, 19.827], [-5.15, -6.858, 19.844], [-9.158, -9.257, 19.851], [-5.154, -11.659, 19.834], [-5.163, -2.055, 19.836], [-9.154, -4.45, 19.824], [-9.872, -8.066, 21.965], [-5.856, -10.458, 21.959], [-5.857, -0.847, 21.972], [-1.853, -3.249, 21.941], [-5.862, -5.649, 21.962], [-7.156, -8.056, 21.96], [-11.162, -10.466, 21.973], [-3.146, -0.844, 21.95], [-7.157, -3.247, 21.957], [-3.156, -5.654, 21.958], [-4.565, -8.058, 21.97], [-8.573, -10.463, 21.966], [-0.553, -0.842, 21.958], [-4.567, -3.248, 21.958], [-8.578, -5.655, 21.948], [-7.85, -9.265, 24.092], [-11.873, -11.67, 24.105], [-3.853, -2.036, 24.08], [-7.862, -4.467, 24.081], [-3.846, -6.858, 24.094], [-10.568, -9.274, 24.119], [-6.568, -11.66, 24.063], [-6.558, -2.056, 24.107], [-2.571, -4.431, 24.06], [-6.557, -6.86, 24.084], [-5.133, -9.272, 24.096], [-9.167, -11.646, 24.107], [-1.132, -2.065, 24.058], [-5.163, -4.431, 24.095], [-9.15, -6.874, 24.066]]}, "structure_relaxed_in_r2scan": {"lattice_angstrom": [[-8.015, 0.0, 0.0], [-4.007, -12.022, 0.0], [0.079, 2.683, 42.293]], "species": ["Ti", "Ti", "Ti", "Si", "Si", "Si", "Si", "Si", "Si", "Ti", "Si", "Si", "Si", "Ti", "Si", "Si", "Si", "Si", "Si", "Si", "Si", "Si", "Si", "Ti", "Ti", "Si", "Si", "Ti", "Ti", "Ti", "Zn", "Ti", "Ti", "Se", "Se", "Se", "Se", "Se", "Se", "Zn", "Zn", "Zn", "Zn", "Zn", "Se", "Se", "Se", "Se", "Se", "Se", "Zn", "Zn", "Zn", "Zn", "Zn", "Zn", "Se", "Se", "Se", "Se", "Se", "Se", "Zn", "Zn", "Zn", "Zn", "Zn", "Zn", "Se", "Se", "Se", "Se", "Se", "Se", "Zn", "Zn", "Zn", "Zn", "Zn", "Zn", "Se", "Se", "Se", "Se", "Se", "Se", "Zn", "Zn", "Zn", "Zn", "Zn", "Zn", "Se", "Se", "Se", "Se", "Se", "Se", "Zn", "Zn", "Zn", "Zn", "Zn", "Zn", "Se", "Se", "Se", "Se", "Se", "Se", "Zn", "Zn", "Zn", "Zn", "Zn", "Zn", "Se", "Se", "Se", "Se", "Se", "Se", "Zn", "Zn", "Zn", "Zn", "Zn", "Zn", "Se", "Se", "Se", "Se", "Se", "Ti", "Se", "Ti", "Ti", "Si", "Ti", "Si", "Ti", "Si", "Si", "Si", "Si", "Si", "Si", "Si", "Ti", "Ti", "Ti", "Si", "Ti", "Si", "Ti", "Ti", "Si", "Si", "Si", "Si", "Si", "Si", "Si", "Si", "Ti", "Ti", "Ti", "Ti", "Ti", "Si", "Si", "Si", "Si", "Si", "Si", "Si", "Si", "Si", "Si", "Ti", "Ti", "Ti", "Ti", "Ti", "Si", "Si", "Si", "Si", "Si", "Si", "Si", "Si", "Si", "Si", "Ti", "Ti", "Ti", "Ti", "Ti", "Si", "Si", "Si", "Si", "Si", "Si", "Si", "Si", "Si", "Si", "Ti", "Ti", "Ti", "Ti", "Ti", "Si", "Si", "Si", "Si", "Si", "Si", "Si", "Si", "Si", "Si"], "cartesian_positions_angstrom": [[-9.948, -8.338, -16.152], [-1.94, -3.546, -16.103], [-5.906, -10.717, -16.061], [-7.278, -3.579, -16.031], [-4.618, -8.298, -16.031], [-8.688, -5.949, -16.05], [-4.626, -3.494, -16.045], [-3.246, -1.142, -16.033], [-3.238, -5.929, -16.031], [-5.954, -5.934, -16.004], [-8.593, -10.73, -16.026], [-11.219, -10.725, -15.993], [-7.254, -8.358, -16.022], [-5.944, -1.152, -15.993], [-0.616, -1.116, -15.952], [-6.425, -12.054, -14.039], [-1.258, -2.48, -13.951], [-9.313, -7.184, -13.994], [-5.149, -9.453, -13.911], [-9.357, -11.807, -13.985], [-10.589, -9.457, -13.956], [-5.168, -4.604, -13.966], [-6.723, -7.242, -13.883], [-7.986, -4.814, -13.827], [-3.961, -7.061, -13.826], [-6.597, -2.5, -13.813], [-2.603, -4.629, -13.816], [-7.884, -9.578, -13.799], [-3.881, -2.318, -13.794], [-11.908, -11.889, -13.635], [-7.817, -11.966, -12.093], [-5.795, -8.345, -11.769], [-1.549, -3.38, -11.628], [-7.514, -1.736, -11.637], [-4.141, -6.434, -11.296], [-8.13, -5.53, -11.284], [-4.168, -10.296, -11.234], [-3.796, -2.157, -11.191], [-7.99, -9.763, -11.128], [-6.093, -5.816, -9.905], [-2.105, -6.098, -9.834], [-10.2, -10.019, -9.827], [-5.857, -1.947, -9.829], [-5.981, -10.275, -9.567], [-2.003, -3.963, -8.68], [-6.041, -7.983, -8.548], [-2.012, -0.282, -8.443], [-10.046, -8.045, -8.434], [-9.984, -11.998, -8.419], [-5.994, -3.938, -8.433], [-8.107, -4.015, -7.148], [-3.9, -3.967, -7.136], [-0.06, -0.021, -7.071], [-7.932, -12.024, -7.036], [-4.056, -7.984, -7.051], [-8.009, -8.023, -7.058], [-8.017, -6.002, -5.682], [-8.016, -2.038, -5.66], [-4.004, -5.971, -5.678], [-4.006, -2.021, -5.639], [-8.01, -10.011, -5.644], [-4.014, -10.011, -5.666], [-6.011, -10.018, -4.25], [-6.011, -6.011, -4.25], [-10.018, -10.018, -4.25], [-2.004, -6.011, -4.25], [-2.004, -2.004, -4.25], [-6.011, -2.004, -4.25], [-6.011, -8.014, -2.834], [-6.011, -4.007, -2.834], [-10.018, -8.014, -2.834], [-2.004, -4.007, -2.834], [-2.004, 0.0, -2.834], [-6.011, 0.0, -2.834], [0.0, 0.0, -1.417], [-4.007, -8.014, -1.417], [-4.007, 0.0, -1.417], [-8.014, -8.014, -1.417], [-8.014, -4.007, -1.417], [-4.007, -4.007, -1.417], [-4.007, -10.018, 0.0], [-4.007, -6.011, 0.0], [-8.014, -10.018, 0.0], [-8.014, -6.011, 0.0], [-8.014, -2.004, 0.0], [-4.007, -2.004, 0.0], [-6.011, -2.004, 1.417], [-10.018, -10.018, 1.417], [-2.004, -2.004, 1.417], [-6.011, -10.018, 1.417], [-6.011, -6.011, 1.417], [-2.004, -6.011, 1.417], [-6.011, 0.0, 2.834], [-10.018, -8.014, 2.834], [-2.004, 0.0, 2.834], [-6.011, -8.014, 2.834], [-6.011, -4.007, 2.834], [-2.004, -4.007, 2.834], [-4.007, -4.007, 4.25], [-4.007, 0.0, 4.25], [-8.014, -4.007, 4.25], [0.0, 0.0, 4.25], [-4.007, -8.014, 4.25], [-8.014, -8.014, 4.25], [-4.005, -2.005, 5.618], [-8.037, -10.014, 5.695], [-8.026, -2.0, 5.632], [-4.013, -10.014, 5.665], [-4.004, -6.006, 5.674], [-8.04, -6.018, 5.692], [-6.005, -1.936, 6.993], [-2.02, -2.076, 7.022], [-6.016, -6.048, 7.086], [-6.011, -9.99, 7.094], [-10.053, -9.996, 7.124], [-2.028, -5.997, 7.144], [-6.021, -3.935, 8.354], [-2.039, -0.07, 8.387], [-10.039, -12.04, 8.505], [-5.86, -8.017, 8.533], [-1.981, -3.971, 8.558], [-10.188, -8.007, 8.581], [-8.043, -7.911, 9.534], [-4.102, -3.849, 9.822], [-8.095, -0.218, 9.804], [-7.976, -11.951, 9.866], [-7.898, -3.841, 9.89], [-2.815, -8.136, 11.121], [-4.199, -5.918, 11.145], [-7.619, -5.924, 11.119], [-7.864, -9.864, 11.206], [-4.343, -10.288, 11.154], [-4.098, -1.898, 11.308], [-5.819, -8.071, 11.354], [-8.015, -2.081, 11.626], [-5.764, -5.74, 13.308], [-5.855, -10.366, 13.334], [-3.008, -5.555, 13.312], [-1.803, -3.145, 13.422], [-11.102, -10.488, 13.414], [-5.768, -0.955, 13.397], [-8.607, -5.882, 13.352], [-8.556, -10.728, 13.516], [-4.384, -8.161, 13.446], [-6.837, -3.397, 13.476], [-7.094, -7.968, 13.546], [-2.977, -0.694, 13.555], [-4.407, -3.462, 13.536], [-9.735, -8.211, 13.571], [-7.885, -4.485, 15.48], [-3.795, -6.845, 15.52], [-6.63, -2.04, 15.509], [-11.891, -11.68, 15.553], [-5.162, -9.241, 15.546], [-3.864, -2.042, 15.545], [-7.887, -9.288, 15.56], [-6.492, -6.846, 15.568], [-2.528, -4.43, 15.567], [-1.165, -2.028, 15.6], [-5.185, -4.504, 15.582], [-6.526, -11.606, 15.607], [-9.218, -11.72, 15.622], [-10.606, -9.338, 15.643], [-9.146, -6.868, 15.644], [-9.872, -5.657, 17.73], [-5.854, -8.055, 17.722], [-9.86, -10.483, 17.762], [-1.851, -0.84, 17.736], [-5.875, -3.25, 17.692], [-7.163, -5.647, 17.695], [-3.148, -8.066, 17.716], [-7.168, -10.449, 17.719], [-7.162, -0.842, 17.724], [-3.165, -3.249, 17.696], [-4.559, -5.675, 17.708], [-8.559, -8.072, 17.729], [-4.551, -10.462, 17.717], [-4.55, -0.865, 17.712], [-8.587, -3.249, 17.676], [-7.857, -6.855, 19.852], [-3.853, -9.265, 19.872], [-7.87, -11.664, 19.849], [-7.874, -2.058, 19.852], [-3.858, -4.455, 19.848], [-2.546, -6.856, 19.855], [-6.551, -9.257, 19.858], [-10.572, -11.676, 19.87], [-2.558, -2.045, 19.837], [-6.559, -4.449, 19.838], [-5.161, -6.863, 19.856], [-9.167, -9.265, 19.867], [-5.164, -11.664, 19.852], [-5.174, -2.063, 19.851], [-9.168, -4.461, 19.841], [-9.874, -8.07, 21.98], [-5.854, -10.462, 21.982], [-5.86, -0.852, 21.993], [-1.857, -3.25, 21.949], [-5.866, -5.654, 21.975], [-7.17, -8.068, 21.979], [-11.169, -10.477, 22.002], [-3.156, -0.852, 21.97], [-7.176, -3.26, 21.979], [-3.164, -5.66, 21.979], [-4.556, -8.054, 21.994], [-8.557, -10.464, 21.985], [-0.548, -0.84, 21.984], [-4.556, -3.249, 21.976], [-8.568, -5.653, 21.968], [-7.856, -9.264, 24.12], [-11.878, -11.666, 24.142], [-3.864, -2.042, 24.109], [-7.873, -4.463, 24.112], [-3.849, -6.857, 24.127], [-10.568, -9.269, 24.15], [-6.564, -11.668, 24.089], [-6.564, -2.059, 24.131], [-2.57, -4.425, 24.074], [-6.553, -6.86, 24.106], [-5.15, -9.265, 24.12], [-9.177, -11.645, 24.118], [-1.149, -2.064, 24.078], [-5.168, -4.44, 24.122], [-9.159, -6.878, 24.08]]}}], "notes_on_the_results": {"notes": ["in cells 1, 2, 3 and 4 the two interfaces together are rich in the semiconductor's anions, as the search could choose among a face's endings and add atoms; a real contact with fewer to draw on could have another barrier", "the search could add or remove atoms at the chemical potentials given, as if from a reservoir, and the interface energy includes what that gained; had the two crystals been their only source, with pure elements left over, the same cells would give 1.87 J/m², or less if those elements reacted in turn", "the calculated gap is 0.2 to 0.4 eV narrower than the measured one"]}, "run_times": ["structure search with the learned potential PET-MAD, 8 runs (132 to 224 atoms): 428 to 1,153 s each on 16 vCPUs (AMD EPYC, Intel Xeon).", "r²SCAN relaxation in our DFT code, 2 runs (187 to 198 atoms): 394 to 566 s each on 16 vCPUs (AMD EPYC, Intel Xeon).", "r²SCAN single point in our DFT code (187 atoms): 236 s on 60 vCPUs (AMD EPYC).", "r²SCAN relaxation in our DFT code, 2 runs (224 atoms): 276 to 286 s each on 60 vCPUs (AMD EPYC).", "r²SCAN single point in our DFT code, 3 runs (198 to 224 atoms): 126 to 201 s each on 60 vCPUs (AMD EPYC)."]}